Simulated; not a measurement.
{"formula": "Cr2Mn4Ga3N3", "space_group": "C2/c", "property": "plasma frequency and Fermi velocity", "method": {"name": "r²SCAN", "program": "The DFT code and BoltzTraP2 26.3.1", "known_error": "In our tests on 28 metals, its plasma frequencies missed the measured ones by 13% in the median and were mostly too high, most of all in the magnets Fe and FeSn, at 1.7 and 2.6 times the measured."}, "notes": ["BoltzTraP2 interpolated the bands from 4579 irreducible k-points. The sums over the Fermi surface are at 300 K, without spin–orbit coupling. The plasma frequency is Drude's, unscreened. All electrons are taken to have one mean free path λ, which isn't calculated. Correlations that make electrons heavier are left out.", "These are the figures of the magnetic order that is given, and can change much with that order.", "The remaining notes are on the crystal's structure and ground state.", "r²SCAN can give a metal moments that are too large, or that the real one lacks, and can choose the wrong order.", "r²SCAN's large moments on Mn made several metals' volumes over 5% too large in our tests."], "structure": {"cell": {"a": 8.773, "b": 5.099, "c": 13.223, "beta": 102.75}, "sites": [["Cr", "8f", 0.0544, 0.0844, 0.9101], ["Mn", "8f", 0.1132, 0.4192, 0.0894], ["Mn", "8f", 0.2189, 0.4149, 0.4104], ["Ga", "4e", 0, 0.5779, 0.25], ["Ga", "8f", 0.1694, 0.0861, 0.2496], ["N", "4c", 0.25, 0.25, 0], ["N", "8f", 0.0805, 0.2411, 0.5001]], "relaxed_in": "r²SCAN", "starting_structure": "a calculated one from the Open Quantum Materials Database"}, "values": {"plasma_frequency_eV": 1.92, "rms_fermi_velocity_1e5_m_per_s": 2.32, "resistivity_times_mean_free_path_1e-16_ohm_m2": 34.2, "lowest_plasma_frequency_eV": 1.44, "highest_plasma_frequency_eV": 2.23, "resistivity_times_mean_free_path_along_best_axis_1e-16_ohm_m2": 26.8, "resistivity_times_mean_free_path_along_worst_axis_1e-16_ohm_m2": 48.6}, "ground_state": {"method": "r²SCAN", "program": "dft", "energy_above_hull_meV_per_atom": 60, "magnetic_order": "antiferromagnetic"}, "notes_on_the_results": {"notes": ["The plasma frequency is 2.23 eV along b, 2.00 along a and 1.44 normal to the ab plane, with a root mean square of 1.92. On their own k-mesh, these sums have 0.32 states per eV and atom at the Fermi level.", "The resistivity times λ is 26.8 × 10⁻¹⁶ Ω m² along b, 33.5 at 4° from a and 48.6 at 4° from the normal to the ab plane, with a harmonic mean of 34.2."]}, "run_times": {"this_property": ["r²SCAN single point with band energies, 21 runs (24 atoms, 300 k-points, spin-polarised): from 1.7 min (bands at 70 k-points) to 8.3 min (bands at 509 k-points) on 16 vCPUs (Intel Xeon), summing to 2.0 h.", "BoltzTraP2, band interpolation and Boltzmann transport, 4 runs (24 atoms): from 3 s (10 bands, 70 irreducible k-points) to 12 s (12 bands, 1,587 irreducible k-points) on 4 vCPUs (Intel Xeon), summing to 22 s.", "BoltzTraP2, band interpolation and Boltzmann transport (24 atoms, 12 bands, 4,579 irreducible k-points): 52 s on 32 vCPUs (Intel Xeon).", "Together these used 33 vCPU-hours."]}}